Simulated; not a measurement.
{"formula": "AgBiCr2O8", "space_group": "P-3m1", "property": "refractive index and optical absorption", "method": {"name": "r²SCAN by independent particles, moved to HSE06's gap, without excitons, local fields, phonons or spin–orbit coupling", "program": "dft", "known_error": "In our tests on 54 crystals with direct gaps over 1.2 eV, it missed the refractive index measured below the gap by 3% on average, while Abbe numbers were about a quarter too high, and absorption near the edge was often only half the measured."}, "notes": ["If p, d or f levels of Bi form a band edge, spin–orbit coupling mixes them, which can brighten a weak or forbidden transition, though not one that parity forbids.", "The chromate ion also absorbs light below this gap, by an excitation within the ion, so the gap is no edge of absorption. The onsets and the Abbe number are then too high, and the index too low.", "The onsets share the error of HSE06's gap. We have no test on chromates, and in our tests on 35 oxides of other early transition metals with wide gaps, HSE06 lay 1.0 eV above the measured edge of absorption on average.", "The remaining notes are on the crystal's structure and ground state.", "The gap in r²SCAN is typically 20 to 30% too narrow, by our tests.", "With spin–orbit coupling a gap in r²SCAN is usually too narrow, so it needn't be nearer the real one than the gap without."], "caution": "Some of these results are doubtful; see the notes after them.", "structure": {"cell": {"a": 5.76, "c": 6.642}, "sites": [["Ag", "1a", 0, 0, 0], ["Bi", "1b", 0, 0, 0.5], ["Cr", "2d", "1/3", "2/3", 0.1905], ["O", "2d", "1/3", "2/3", 0.9528], ["O", "6i", 0.1745, 0.8255, 0.2702]], "relaxed_in": "r²SCAN", "starting_structure": "a calculated one from the Alexandria database"}, "values": {"refractive_index_at_long_wavelengths": 2.23, "electronic_permittivity": 4.96, "refractive_index_at_589_nm": 2.36, "refractive_index_at_589_nm_by_polarisation": {"across c": 2.4, "along c": 2.3}, "birefringence_at_long_wavelengths": 0.044, "birefringence_at_589_nm": 0.1, "abbe_number": 11, "onset_of_direct_absorption_at_1_per_μm_eV": 3.2, "onset_above_band_gap_eV": 0.21, "onset_of_direct_absorption_at_10_per_μm_eV": 3.32, "direct_absorption_at_589_nm_per_μm": 0, "efficiency_of_an_ideal_solar_cell_0.5_μm_thick_by_direct_absorption_percent": 2.7}, "ground_state": {"method": "r²SCAN", "program": "dft", "energy_above_hull_meV_per_atom": 53, "magnetic_order": "none"}, "notes_on_the_results": {"notes": ["Every transition is moved up by 1.16 eV, which makes the least direct gap 3.10 eV, as in HSE06. The band gap in HSE06 is 2.98 eV, and without phonons nothing is absorbed between the two.", "The transition across r²SCAN's least direct gap, at L, is forbidden or nearly so: its Kane energy 2|p|²/m is under 0.01 eV. The first transition at that point whose mean Kane energy is 1 eV or more lies 2.91 eV higher.", "The polarisations' onsets lie close together: their spread, from where one reaches 1 per μm to where all do, is 0.01 eV.", "Up to 10 eV, the mean ε₂, smoothed by 0.1 eV, has 5 peaks, of which the lowest in energy and the most prominent are 2.3 at 3.4 eV, 6.3 at 4.2 eV, 6.2 at 4.6 eV and 6.8 at 5.8 eV.", "Sunlight (AM1.5G) offers 2.0 mA/cm² above the band gap of 2.98 eV, of which a film 500 nm thick on a mirror, with no reflection at its front, absorbs 1.1 by direct transitions. With only the radiative loss of a perfect absorber with that gap, a film's efficiency would be 2.7%.", "Spin–orbit coupling, which is left out, narrows the least direct gap by 0.23 eV, and may move the onsets by as much.", "The remaining notes are on the crystal's structure and ground state.", "The crystal lies 53 meV per atom above another structure of this formula, a measured one (COD 2105338) in space group I-4."]}, "run_times": {"this_property": ["HSE06 single point with band energies (12 atoms, 4×4×4 k-mesh, bands at 2 k-points): 22 s on 16 vCPUs (AMD EPYC).", "r²SCAN single point with independent-particle optics, 2 runs (12 atoms, 5×5×5 k-mesh): 14 s (1 k-point for the optics, 29 empty bands) and 4.9 min (50 empty bands, k·p interpolation between the k-points) on 4 vCPUs (AMD EPYC).", "Together these used 26 vCPU-minutes."]}}